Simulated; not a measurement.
{"material": "amorphous SiO₂/largely crystalline HfO₂ with an oxide layer of 50% Li and 50% U", "family": "dipole layers between amorphous silica and largely crystalline hafnia", "design": {"dopant": "Li", "codopant": "U", "share": 50}, "added_cations_1e14_per_cm2": {"Li": 3.63, "U": 3.63}, "method": "Learned potentials made this structure. NEP89 quenched the two films, and PET-MAD relaxed them, and then, with every mass set to 25 u, melted the middle of the stack at 5000 K, held it at 3200 K for 4.5 ps, cooled it to 1400 K in 9 ps and then to 100 K, and relaxed it. r²SCAN at 500 eV (PAW, Γ point, dipole correction) then relaxed it for up to 12 steps, towards 0.12 eV/Å. Atoms tagged 0 stayed where the potentials put them, and those tagged 2 moved as one body. The undoped stacks' and crystalline oxides' values were calculated beforehand in the DFT code, with the same PAW files. A threshold shift is the vacuum step of a blank, which is the same stack with a layer of HfO₂, less this stack's.", "check_against_measurements": "This method missed its check: for six elements, differences between mean shifts were 0.32 V off, where 0.25 was allowed and predicting no change gives 0.44. That supports a large change's direction, and not its size. The other quantities are unchecked. No measured shift was compared for Li. No measured shift was compared for U.", "limits": "There is no silicon channel, gate metal or fixed charge, and the layer was put at the interface by hand. The potentials have no explicit long-range electrostatics. PET-MAD's energies favour large dipoles more than r²SCAN's do, so it probably exaggerates differences between layers. The slab's free faces can set its gap. The melt's height is fixed by an assumed volume for each oxide, which the added thickness mostly repeats.", "note": "This is one small glass. Its step scatters from glass to glass by 0.6 to 1.2 V, depending on the layer, so only the mean of many is a prediction. A state's shares are as the DFT code divides it among the atoms, and another division would give other shares.", "zero_of_the_shifts": "The blank only adds HfO₂ to HfO₂, which should shift nothing, yet its vacuum step lies 0.26 ± 0.05 V from that of the stack with no layer, for an unknown cause. So the zero of these shifts is unsure by about that much, and those from the blank were mostly more negative than the measured ones.", "threshold_shift_of_all_cells_V": {"mean": -0.603, "standard_error": 0.077, "cells": 122, "mean_from_the_stack_with_no_layer": -0.338}, "r2SCAN": {"vacuum_step_hafnia_less_silica_eV": -3.182, "slab_gap_eV": 0.946, "highest_filled_state_shares": {"O": 0.96, "Si": 0.04, "Hf": 0.0, "Li": 0.0, "U": 0.0}, "lowest_empty_state_shares": {"O": 0.11, "Si": 0.0, "Hf": 0.01, "Li": 0.0, "U": 0.88}, "threshold_shift_V": 2.155, "largest_force_left_eV_per_angstrom": 0.147, "dopants": {"Li": {"effective_coordination_number": 3.32, "oxygen_bond_angstrom": 2.058, "share_of_its_oxygens_on_Si": 0.21, "share_of_its_oxygens_on_Hf": 0.79}, "U": {"effective_coordination_number": 4.43, "oxygen_bond_angstrom": 2.024, "share_of_its_oxygens_on_Si": 0.11, "share_of_its_oxygens_on_Hf": 0.68}}, "Si_O_Si_bridges": 43, "oxygens_on_one_Si": 10, "O_O_bonds": 0}, "structure_from_the_learned_potentials": {"cell_angstrom": [10.5, 10.5, 29.0], "elements": "O Si O Si O O O O O O Si O Si O O O O Si O Si O O O Si O O Si O O O O Si Si Si O O Si O Si O O O O O O O Si Si Si O Si O Si Si O Si O O O O Si O Si Si O O O O O O Si O O Hf O O O O O O O Hf O O Hf O O Hf Hf Hf Hf O O O O O Hf O O O O O Hf O Hf Hf Hf O Hf O Hf Hf O O O Hf O Hf Hf O O O O Hf O O O O O O Hf O O Hf O O Hf O O Hf Hf O O O O Li O Li Li U Li O O U O O O O O U O O U O O O", "tags": "1000110001011011010110111001100111110001110011100010011110000100000001001121121222111222111222112121122121211221121121122122122221122211211222111111111111111111111111", "positions_angstrom": [[1.322, 2.807, 10.332], [8.499, 0.38, 6.388], [6.005, 5.307, 7.981], [9.253, 5.872, 6.923], [7.418, 1.948, 11.828], [6.978, 3.688, 9.884], [2.183, 1.842, 8.169], [8.112, 10.235, 7.832], [0.698, 2.908, 6.249], [6.765, 8.73, 8.996], [9.8, 2.844, 7.096], [8.572, 9.973, 16.204], [0.966, 1.671, 9.255], [5.594, 0.103, 7.362], [9.921, 10.213, 12.241], [5.69, 10.386, 12.034], [1.512, 9.627, 7.838], [5.704, 9.314, 13.243], [10.091, 1.973, 8.432], [8.142, 7.844, 9.352], [4.38, 4.112, 9.687], [7.318, 10.379, 5.376], [6.332, 0.867, 9.731], [4.421, 3.829, 11.286], [4.89, 2.293, 11.494], [7.854, 5.862, 6.091], [1.434, 7.113, 6.074], [0.715, 8.259, 11.076], [2.923, 8.276, 9.769], [1.994, 0.681, 5.809], [9.397, 4.352, 7.462], [2.178, 5.129, 12.56], [10.35, 9.594, 10.798], [10.427, 0.755, 13.397], [0.631, 4.671, 12.263], [2.846, 9.074, 12.314], [5.011, 2.874, 6.173], [5.503, 6.865, 5.873], [4.252, 7.87, 5.881], [7.708, 6.854, 10.55], [2.525, 6.49, 11.765], [0.704, 0.277, 10.053], [9.069, 6.907, 8.187], [4.816, 9.271, 5.165], [9.13, 9.023, 9.928], [2.976, 3.874, 11.937], [7.902, 3.397, 11.235], [2.5, 8.381, 8.229], [2.096, 2.129, 6.565], [8.59, 2.023, 6.366], [2.298, 8.008, 11.256], [5.71, 4.23, 5.592], [5.738, 3.947, 8.857], [0.361, 3.215, 11.572], [9.436, 3.186, 10.828], [6.08, 1.224, 11.299], [0.531, 2.104, 12.734], [1.685, 7.072, 7.694], [0.053, 6.23, 5.955], [9.991, 10.393, 6.082], [1.025, 9.971, 6.308], [4.583, 9.678, 14.36], [6.66, 10.376, 8.544], [6.28, 5.552, 6.38], [3.852, 8.416, 7.348], [5.303, 1.534, 5.291], [3.381, 3.003, 6.139], [5.571, 2.79, 7.718], [1.128, 8.597, 5.479], [9.143, 1.239, 14.247], [5.718, 0.02, 5.739], [2.946, 6.941, 5.388], [1.079, 0.068, 14.329], [6.547, 6.106, 15.932], [6.325, 9.244, 22.015], [3.43, 3.303, 16.456], [8.367, 7.674, 19.284], [6.323, 3.997, 22.016], [5.955, 4.017, 16.137], [8.076, 3.671, 23.827], [8.075, 8.922, 23.828], [4.573, 5.111, 22.31], [8.041, 10.47, 20.021], [1.094, 0.133, 20.246], [2.622, 1.463, 19.723], [9.824, 9.245, 22.012], [1.082, 1.228, 23.775], [8.074, 10.36, 22.302], [9.778, 0.977, 19.667], [1.268, 4.123, 18.197], [6.786, 6.245, 12.22], [9.827, 1.27, 21.821], [4.576, 1.228, 23.774], [2.821, 3.998, 22.017], [7.304, 7.771, 16.715], [7.112, 9.553, 14.058], [4.575, 10.359, 22.303], [4.433, 0.354, 19.935], [1.072, 3.669, 23.835], [0.721, 2.286, 18.878], [3.002, 9.087, 16.517], [6.324, 6.521, 21.825], [2.824, 7.775, 23.406], [9.913, 4.908, 18.443], [2.824, 2.522, 23.402], [2.406, 6.073, 15.769], [9.824, 2.524, 23.403], [6.365, 5.527, 18.123], [2.63, 9.3, 14.258], [1.07, 8.922, 23.829], [1.074, 5.109, 22.309], [9.854, 6.432, 19.747], [1.185, 5.234, 20.175], [2.827, 1.275, 21.814], [5.936, 8.494, 19.011], [2.729, 6.644, 19.743], [4.57, 3.669, 23.83], [6.473, 6.689, 19.737], [4.534, 9.781, 18.216], [9.827, 3.994, 22.016], [8.067, 1.232, 23.772], [2.705, 5.643, 17.986], [1.08, 6.481, 23.778], [1.073, 10.361, 22.301], [8.296, 4.926, 16.414], [2.829, 6.525, 21.822], [2.823, 9.249, 22.02], [9.824, 6.52, 21.825], [8.076, 6.48, 23.78], [9.936, 9.953, 18.265], [7.778, 9.225, 18.066], [6.322, 1.271, 21.816], [4.575, 8.918, 23.828], [6.325, 7.772, 23.407], [7.878, 4.539, 12.335], [0.89, 7.74, 19.562], [9.824, 7.777, 23.404], [6.128, 1.796, 14.644], [4.595, 5.772, 20.114], [6.322, 2.523, 23.4], [8.076, 5.11, 22.307], [4.574, 6.478, 23.784], [0.982, 4.64, 16.306], [6.235, 10.481, 17.353], [5.628, 7.854, 12.618], [9.906, 4.505, 15.273], [2.664, 0.379, 18.064], [4.678, 3.144, 14.785], [6.518, 1.463, 19.916], [4.62, 4.138, 17.658], [8.074, 8.222, 14.921], [3.27, 8.354, 18.944], [5.281, 4.978, 12.004], [7.433, 0.747, 15.373], [0.826, 7.532, 16.934], [8.486, 2.619, 19.54], [1.913, 7.54, 14.574], [5.983, 2.928, 18.591], [3.111, 3.297, 19.121], [8.031, 3.799, 18.021], [4.467, 6.105, 16.114], [7.327, 6.5, 14.194], [1.374, 9.126, 17.772], [2.584, 5.054, 14.109], [8.369, 2.218, 16.877], [8.025, 5.34, 20.215]]}, "structure_after_r2SCAN": {"cell_angstrom": [10.5, 10.5, 29.0], "elements": "O Si O Si O O O O O O Si O Si O O O O Si O Si O O O Si O O Si O O O O Si Si Si O O Si O Si O O O O O O O Si Si Si O Si O Si Si O Si O O O O Si O Si Si O O O O O O Si O O Hf O O O O O O O Hf O O Hf O O Hf Hf Hf Hf O O O O O Hf O O O O O Hf O Hf Hf Hf O Hf O Hf Hf O O O Hf O Hf Hf O O O O Hf O O O O O O Hf O O Hf O O Hf O O Hf Hf O O O O Li O Li Li U Li O O U O O O O O U O O U O O O", "tags": "1000110001011011010110111001100111110001110011100010011110000100000001001121121222111222111222112121122121211221121121122122122221122211211222111111111111111111111111", "positions_angstrom": [[1.231, 2.821, 10.324], [8.499, 0.38, 6.388], [6.005, 5.307, 7.981], [9.253, 5.872, 6.923], [7.214, 1.987, 11.922], [6.928, 3.702, 9.951], [2.183, 1.842, 8.169], [8.112, 10.235, 7.832], [0.698, 2.908, 6.249], [6.74, 8.726, 8.981], [9.8, 2.844, 7.096], [8.245, 10.171, 16.091], [0.956, 1.66, 9.245], [5.594, 0.103, 7.362], [9.851, 10.262, 12.244], [5.432, 10.407, 11.956], [1.512, 9.627, 7.838], [5.512, 9.342, 13.163], [10.091, 1.973, 8.432], [8.114, 7.837, 9.336], [4.38, 4.244, 9.665], [7.318, 10.379, 5.376], [6.381, 0.871, 9.741], [4.354, 3.837, 11.224], [4.73, 2.274, 11.324], [7.854, 5.862, 6.091], [1.434, 7.113, 6.074], [0.638, 8.275, 11.08], [2.894, 8.3, 9.78], [1.994, 0.681, 5.809], [9.397, 4.352, 7.462], [2.128, 5.138, 12.465], [10.287, 9.623, 10.8], [10.316, 0.813, 13.407], [0.574, 4.679, 12.253], [2.722, 9.119, 12.318], [5.011, 2.874, 6.173], [5.503, 6.865, 5.873], [4.252, 7.87, 5.881], [7.64, 6.847, 10.545], [2.466, 6.524, 11.734], [0.677, 0.275, 10.059], [9.069, 6.907, 8.187], [4.816, 9.271, 5.165], [9.062, 9.029, 9.958], [2.883, 3.887, 11.81], [7.808, 3.396, 11.325], [2.5, 8.381, 8.229], [2.096, 2.129, 6.565], [8.59, 2.023, 6.366], [2.222, 8.047, 11.235], [5.71, 4.23, 5.592], [5.738, 3.947, 8.857], [0.301, 3.197, 11.584], [9.333, 3.102, 10.944], [5.948, 1.228, 11.255], [0.529, 2.116, 12.767], [1.685, 7.072, 7.694], [0.053, 6.23, 5.955], [9.991, 10.393, 6.082], [1.025, 9.971, 6.308], [4.422, 9.644, 14.338], [6.66, 10.376, 8.544], [6.28, 5.552, 6.38], [3.852, 8.416, 7.348], [5.303, 1.534, 5.291], [3.381, 3.003, 6.139], [5.571, 2.79, 7.718], [1.128, 8.597, 5.479], [9.005, 1.362, 14.2], [5.718, 0.02, 5.739], [2.946, 6.941, 5.388], [0.901, 0.107, 14.408], [6.286, 6.356, 15.841], [5.966, 9.568, 21.862], [2.746, 3.853, 16.541], [8.003, 7.979, 19.198], [5.964, 4.321, 21.863], [5.427, 4.191, 16.031], [7.716, 3.995, 23.674], [7.716, 9.246, 23.675], [4.214, 5.435, 22.157], [7.682, 10.804, 19.879], [0.75, 0.437, 20.071], [2.29, 1.767, 19.568], [9.465, 9.569, 21.859], [0.722, 1.552, 23.622], [7.714, 10.684, 22.149], [9.425, 1.33, 19.524], [0.945, 4.416, 17.938], [6.681, 6.257, 12.184], [9.468, 1.594, 21.668], [4.216, 1.552, 23.621], [2.462, 4.322, 21.864], [7.028, 7.983, 16.631], [6.925, 9.711, 13.928], [4.216, 10.683, 22.15], [4.094, 0.685, 19.762], [0.713, 3.993, 23.682], [0.399, 2.606, 18.711], [2.733, 9.246, 16.486], [5.965, 6.845, 21.672], [2.464, 8.099, 23.254], [9.562, 5.188, 18.249], [2.464, 2.846, 23.249], [2.221, 6.073, 15.572], [9.465, 2.848, 23.25], [6.106, 5.761, 17.982], [2.452, 9.339, 14.244], [0.71, 9.246, 23.676], [0.715, 5.433, 22.156], [9.484, 6.684, 19.583], [0.816, 5.564, 20.033], [2.467, 1.599, 21.662], [5.565, 8.761, 18.85], [2.354, 6.981, 19.581], [4.211, 3.993, 23.678], [6.128, 6.982, 19.58], [4.175, 10.031, 18.034], [9.468, 4.318, 21.863], [7.708, 1.556, 23.619], [2.276, 6.039, 17.813], [0.721, 6.805, 23.626], [0.714, 10.685, 22.148], [7.887, 5.018, 16.233], [2.47, 6.849, 21.669], [2.463, 9.573, 21.867], [9.464, 6.844, 21.672], [7.717, 6.804, 23.627], [9.55, 10.352, 18.133], [7.444, 9.528, 17.953], [5.963, 1.595, 21.663], [4.216, 9.242, 23.675], [5.966, 8.097, 23.254], [7.827, 4.577, 12.403], [0.475, 8.001, 19.208], [9.465, 8.101, 23.251], [5.884, 2.025, 14.489], [4.23, 6.076, 19.898], [5.963, 2.847, 23.247], [7.717, 5.434, 22.154], [4.215, 6.802, 23.631], [0.526, 5.013, 16.063], [5.905, 10.744, 17.206], [5.492, 7.861, 12.558], [9.423, 4.915, 14.945], [2.338, 0.728, 17.867], [4.537, 3.794, 14.175], [6.026, 1.649, 19.762], [4.26, 4.426, 17.616], [7.932, 8.438, 14.87], [2.848, 8.771, 18.964], [5.206, 4.86, 12.158], [7.178, 0.957, 15.196], [0.136, 8.338, 16.574], [8.201, 2.994, 19.504], [1.708, 7.566, 14.492], [5.623, 3.22, 18.526], [2.8, 3.63, 19.058], [7.684, 4.028, 17.932], [4.224, 6.368, 16.081], [7.212, 6.64, 14.139], [0.984, 9.539, 17.636], [2.685, 5.028, 13.983], [8.005, 2.388, 16.879], [7.676, 5.625, 20.066]]}, "run_times": ["melt and quench of 2 cells with the learned potential PET-MAD, 64 runs (166 atoms): 2,204 to 5,526 s each on 4 vCPUs (AMD EPYC, Intel Xeon).", "r²SCAN relaxation, 127 runs (166 atoms): 460 to 5,782 s each on 16 vCPUs (AMD EPYC, Intel Xeon).", "HSE06 single point, 4 runs (166 atoms): 668 to 1,312 s each on 16 vCPUs (AMD EPYC, Intel Xeon)."]}